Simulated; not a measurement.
{"formula": "PdCrO4", "space_group": "C2/c", "property": "orbital make-up of the electronic states", "method": {"name": "r²SCAN, with Löwdin's projections of the states", "program": "our DFT code", "known_error": "In our tests on 61 crystals, our DFT code and VASP agreed within 0.05 eV on a centre and 1 point on a share nine times in ten, but another choice of orbitals often changes a share by 10 to 60% of itself, and typically moves a centre by 0.1 eV, or by 0.3 for an early metal's d and 0.7 for a metal's p."}, "notes": ["Our DFT code projects the states on free atoms' orbitals, made orthogonal by Löwdin's method, and our own script averages over energy, so counts and shares are approximate.", "A shell's centre is the mean energy of the middle 80% of its filled states, over all its element's atoms, and its marks are the means around their 10% and 90% points. Its count includes its share of the bonds, so a formally empty shell has one too.", "What a shell has below the lowest energy that is counted, as in the 2s bands of N, O and F, is left out, so its count can be short.", "Energies are from the valence-band top, and states are counted down to −12 eV. A shell may have gaps between its marks, so its centre is a mean and needn't be a level. Weight in a distant band can pull a mark far out, and the centre too.", "The shares of the highest filled and the lowest empty state are means over any states that are degenerate with them. Those within 0.3 eV can differ, since a flatter band nearby can outweigh that state.", "The rest of the states lies in shells that aren't named, such as most elements' outer s, or in no orbital, as between the atoms. Most metals' empty p shells aren't projected on, so their neighbours' counts and shares take in part of that weight.", "The remaining notes are on the crystal's structure and ground state.", "In our tests on compounds of Rh, Ir, Pd, Pt or Au with oxygen or a halogen, the gap in r²SCAN was typically 30 to 50% narrower than HSE06's, which may itself be too wide."], "caution": "The crystal's structure or ground state is in some doubt; see the notes after the results.", "values": {"filled_shells": {"Pd 4d": {"electrons_per_atom": 8.3, "centre_eV": -1.9, "lower_mark_eV": -5.7, "upper_mark_eV": -0.3}, "Cr 3d": {"electrons_per_atom": 3.9, "centre_eV": -4.55, "lower_mark_eV": -6.3, "upper_mark_eV": -1.5}, "O 2p": {"electrons_per_atom": 4.7, "centre_eV": -3.61, "lower_mark_eV": -6.0, "upper_mark_eV": -1.0}}, "shares_within_0.3_eV_of_the_valence_band_top_percent": {"Pd 4d": 54, "O 2p": 41, "Cr 3d": 2, "the rest": 3}, "shares_within_0.3_eV_of_the_conduction_band_bottom_percent": {"Cr 3d": 34, "O 2p": 31, "Pd 4d": 25, "the rest": 9}, "shares_of_the_highest_filled_state_percent": {"Pd 4d": 54, "O 2p": 42, "Cr 3d": 1, "the rest": 3}, "shares_of_the_lowest_empty_state_percent": {"Cr 3d": 38, "O 2p": 30, "Pd 4d": 23, "the rest": 8}}, "structure": {"cell": {"a": 8.985, "b": 4.344, "c": 9.029, "beta": 89.8}, "sites": [["Pd", "4c", 0.25, 0.25, 0], ["Cr", "4e", 0, -0.0111, 0.25], ["O", "8f", 0.068, 0.2127, 0.1185], ["O", "8f", 0.1316, 0.2349, 0.8182]], "relaxed_in": "r²SCAN", "starting_structure": "a calculated one from the Open Quantum Materials Database"}, "ground_state": {"method": "r²SCAN", "program": "our DFT code", "energy_above_hull_meV_per_atom": 15, "magnetic_order": "none"}, "notes_on_the_results": {"notes": ["The remaining notes are on the crystal's structure and ground state.", "The crystal's relaxation moved far from the starting structure."]}, "run_times": {"this_property": ["Our DFT code, r²SCAN single point with density of states (12 atoms, 147 k-points, 1,176-point k-mesh for the density of states): 11 s on 16 vCPUs (AMD EPYC)."]}}